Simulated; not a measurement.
{"formula": "ZrRh5In4", "space_group": "P4/mmm", "property": "electric field gradients and quadrupole couplings", "method": {"name": "r²SCAN", "program": "dft", "known_error": "In our tests on 74 crystals, 83 quadrupole couplings of various elements lay typically 10% from the measured ones, and within 25% four times in five, though small ones can be far off."}, "notes": ["The gradients are for atoms at rest. Vzz is the tensor's principal value of largest size. A coupling is the size of eQVzz/h, for the isotope's tabulated quadrupole moment Q (Stone, IAEA, INDC(NDS)-0833, 2021). A site's number counts its element's sites in the structure's order.", "Spin–orbit coupling is left out, which can move the gradients at and beside In. In our tests it moved some heavy elements' by next to nothing, and Bi's in Bi₂Se₃ by over half."], "caution": "Some of these results are doubtful; see the notes after them.", "structure": {"cell": {"a": 3.274, "c": 15.609}, "sites": [["Zr", "1a", 0, 0, 0], ["Rh", "1d", 0.5, 0.5, 0.5], ["Rh", "2h", 0.5, 0.5, 0.0978], ["Rh", "2h", 0.5, 0.5, 0.3003], ["In", "2g", 0, 0, 0.2022], ["In", "2g", 0, 0, 0.4003]], "relaxed_in": "r²SCAN", "starting_structure": "a calculated one from the Alexandria database"}, "values": {"sites": {"Zr": {"Vzz_1e21_V_per_m2": 2.75, "asymmetry": 0.0, "isotope": "91Zr", "quadrupole_coupling_size_MHz": 11.7, "highest_NQR_line_MHz": 3.52}, "Rh1": {"Vzz_1e21_V_per_m2": -2.11, "asymmetry": 0.0}, "Rh2": {"Vzz_1e21_V_per_m2": -4.48, "asymmetry": 0.0}, "Rh3": {"Vzz_1e21_V_per_m2": -1.23, "asymmetry": 0.0}, "In1": {"Vzz_1e21_V_per_m2": -1.85, "asymmetry": 0.0, "Vzz_axis": "along c (towards a neighbouring In)", "isotope": "115In", "quadrupole_coupling_size_MHz": 34.5, "highest_NQR_line_MHz": 5.75}, "In2": {"Vzz_1e21_V_per_m2": 0.79, "asymmetry": 0.0, "Vzz_axis": "along c (towards a neighbouring In)", "isotope": "115In", "quadrupole_coupling_size_MHz": 14.8, "highest_NQR_line_MHz": 2.47}}}, "ground_state": {"method": "r²SCAN", "program": "dft", "energy_above_hull_meV_per_atom": 44, "magnetic_order": "none"}, "notes_on_the_results": {"notes": ["At In2, a coarser mesh of k-points changes the gradient by 6%.", "By Löwdin's projections, In1's p orbital along the axis of Vzz holds 0.76 electrons, and the two across it 0.71 each on average; In2's p orbital along the axis of Vzz holds 0.69 electrons, and the two across it 0.70 each on average. These counts move charge from anions to cations, so they compare only between sites with like neighbours, and to about 0.03 electron. In our tests an imbalance of under 0.2 electron followed the gradient poorly.", "At Zr, Rh1, Rh2 and Rh3, a coarser mesh of k-points may change the gradient by up to a quarter, or by 0.04 × 10²¹ V/m² where it is small."]}, "run_times": {"this_property": ["r²SCAN single point with electric field gradients, 2 runs (10 atoms): 12 s (1,176 k-points) and 18 s (2,400 k-points) on 16 vCPUs (AMD EPYC).", "r²SCAN single point (10 atoms, 512 k-points): 28 s on 4 vCPUs (AMD EPYC).", "Together these used 9.9 vCPU-minutes."]}}